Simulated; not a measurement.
{"formula": "MgNi2P", "space_group": "Pnma", "property": "electric field gradients and quadrupole couplings", "method": {"name": "r²SCAN", "program": "our DFT code", "known_error": "In our tests on 74 crystals, 83 quadrupole couplings of various elements lay typically 10% from the measured ones, and within 25% four times in five, though small ones can be far off."}, "notes": ["The gradients are for atoms at rest. Vzz is the tensor's principal value of largest size. A coupling is the size of eQVzz/h, for the isotope's tabulated quadrupole moment Q (Stone, IAEA, INDC(NDS)-0833, 2021).", "The gradient at Ni is less sure than the known error says. In our repeats of gradients over 0.3 × 10²¹ V/m² that passed our other checks, our DFT code's and VASP's sizes differed by over a quarter at 17 of 48 sites of Ni and 12 of 44 of Ir, against 4% of all others."], "caution": "Some of these results are doubtful; see the notes after them.", "structure": {"cell": {"a": 6.405, "b": 6.294, "c": 4.98}, "sites": [["Mg", "4c", 0.0184, 0.25, 0.1268], ["Ni", "8d", 0.1742, 0.0535, 0.5995], ["P", "4c", 0.3738, 0.25, 0.8767]], "relaxed_in": "r²SCAN", "starting_structure": "a calculated one from the Materials Project"}, "values": {"sites": {"Mg": {"Vzz_1e21_V_per_m2": -0.64, "asymmetry": 0.99, "isotope": "25Mg", "quadrupole_coupling_size_MHz": 3.07, "highest_NQR_line_MHz": 0.812}, "Ni": {"Vzz_1e21_V_per_m2": -2.55, "asymmetry": 0.43, "isotope": "61Ni", "quadrupole_coupling_size_MHz": 9.97, "highest_NQR_line_MHz": 5.14}, "P": {"Vzz_1e21_V_per_m2": 1.7, "asymmetry": 0.95}}}, "ground_state": {"method": "r²SCAN", "program": "our DFT code", "energy_above_hull_meV_per_atom": 0, "magnetic_order": "none"}, "notes_on_the_results": {"notes": ["At Ni and P, a coarser mesh of k-points may change the gradient by up to a quarter, or by 0.04 × 10²¹ V/m² where it is small.", "Where the asymmetry is near 1, Vzz's sign and axis say little."]}, "run_times": {"this_property": ["Our DFT code, r²SCAN single point with electric field gradients, 2 runs (16 atoms): 11 s (432 k-points) and 15 s (882 k-points) on 16 vCPUs (AMD EPYC)."]}}